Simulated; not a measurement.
{"formula": "Mn3PtO8", "space_group": "R-3m", "property": "phonon spectrum", "method": {"name": "harmonic phonons by finite displacements in r²SCAN+U+rVV10", "program": "The DFT code for the forces and phonopy 4.13 for the dynamical matrices, with our own scripts for the force constants, their interpolation and the sums", "known_error": "In our tests of r²SCAN on magnetic insulators, mostly with a U, the highest optical frequency at Γ, without any longitudinal shift, was typically 1% from the measured one and at worst 35% (17 crystals), and the entropy, which lacks the spins' part, up to 22% too low (4). Those tests had phonopy's usual interpolation, and not this one, which hasn't been tested against measurement. It's least sure for the softest sound waves, which it can make too stiff or too soft, and so for the displacements, above all in layers, chains or molecules."}, "notes": ["The force constants are from frozen waves at 4 distinct wavevectors, on a superlattice that is at least 11 Å across. One further wave was calculated apart, and the interpolation doesn't use it.", "The LO–TO splitting is from Born charges and ε∞ found by perturbation theory with PBEsol+U, on the crystal as relaxed in PBEsol+U, with a U of 3.9 eV on Mn, so the longitudinal modes and the highest frequency are less sure than the rest.", "The optical frequencies at Γ are without the shift of the longitudinal modes.", "The sums over the modes are given whether or not the crystal survives to each temperature, and leave out anharmonicity, thermal expansion and the spins' part.", "An instability between the calculated wavevectors could be missed, as could a weak one to a uniform strain.", "The Debye temperature is that of a Debye spectrum with the same mean frequency, and can lie far from the usual one, which rests on the sound waves.", "Wavevectors q are in the reciprocal axes of the conventional cell.", "The values leave out spin–orbit coupling.", "The remaining notes are on the crystal's structure and ground state.", "In our tests on oxides, the gap in r²SCAN with a U missed measured ones by 0.5 eV on average, and was about as often too wide as too narrow.", "With spin–orbit coupling a gap in r²SCAN+U+rVV10 is usually too narrow, so it needn't be nearer the real one than the gap without.", "r²SCAN+U+rVV10 can choose the wrong magnetic order, or give one to a crystal that really has none."], "caution": "Some of these results are doubtful; see the notes after them.", "values": {"has_imaginary_modes": false, "highest_frequency_cm-1": 663, "optical_frequencies_at_gamma_cm-1": [158, 194, 194, 232, 232, 268, 358, 358, 425, 425, 429, 430, 452, 452, 477, 490, 490, 492, 492, 498, 544, 544, 545, 567, 567, 568, 591, 591, 597, 608, 611, 611, 639], "highest_longitudinal_frequency_at_gamma_cm-1": 656, "frequencies_at_zone_boundary_cm-1": {"q = (0, 0, 3/2)": [37, 37, 70, 170, 203, 203, 233, 233, 266, 360, 360, 431, 440, 440, 444, 450, 450, 484, 486, 497, 497, 498, 498, 539, 539, 555, 557, 565, 565, 588, 588, 588, 598, 598, 632, 638], "q = (1/2, 0, 1/2)": [84, 101, 131, 166, 167, 182, 184, 267, 299, 304, 318, 395, 418, 443, 450, 480, 483, 487, 487, 520, 520, 528, 530, 536, 548, 554, 567, 569, 570, 590, 593, 601, 612, 622, 660, 663], "q = (0, 1/2, 1)": [86, 106, 135, 169, 173, 187, 193, 264, 298, 302, 322, 399, 421, 433, 451, 479, 486, 490, 492, 523, 529, 531, 532, 545, 549, 555, 563, 568, 574, 575, 589, 608, 611, 625, 638, 641]}, "dispersion_cm-1": {"(ζ, 0, 0)": {"ζ = 0": [0, 0, 0, 158, 194, 194, 232, 235, 268, 358, 362, 425, 425, 429, 430, 452, 477, 489, 490, 490, 492, 498, 510, 544, 545, 567, 567, 567, 591, 591, 597, 608, 611, 611, 639, 656], "ζ = 3/4*": [64, 82, 125, 151, 186, 190, 215, 246, 274, 343, 345, 401, 426, 450, 456, 463, 478, 486, 486, 502, 510, 521, 526, 537, 542, 551, 562, 576, 583, 585, 592, 598, 604, 611, 633, 645], "ζ = 3/2": [86, 106, 135, 169, 173, 187, 193, 264, 298, 302, 322, 399, 421, 433, 451, 479, 486, 490, 492, 523, 529, 531, 532, 545, 549, 555, 563, 568, 574, 575, 589, 608, 611, 625, 638, 641]}, "(ζ, ζ, 0)": {"ζ = 0": [0, 0, 0, 158, 194, 194, 232, 235, 268, 358, 362, 425, 425, 429, 430, 452, 477, 489, 490, 490, 492, 498, 510, 544, 545, 567, 567, 567, 591, 591, 597, 608, 611, 611, 639, 656], "ζ = 1/3*": [89, 121, 121, 162, 163, 199, 210, 260, 260, 294, 371, 372, 415, 454, 460, 463, 489, 498, 503, 512, 512, 527, 541, 547, 556, 558, 559, 564, 574, 576, 603, 608, 612, 627, 637, 642], "ζ = 1/2": [86, 106, 135, 169, 173, 187, 193, 264, 298, 302, 322, 399, 421, 433, 451, 479, 486, 490, 492, 523, 529, 531, 532, 545, 549, 555, 563, 568, 574, 575, 589, 608, 611, 625, 638, 641]}, "(0, 0, ζ)": {"ζ = 0": [0, 0, 0, 158, 194, 194, 232, 232, 268, 358, 358, 425, 425, 430, 430, 452, 452, 477, 490, 490, 492, 492, 498, 544, 544, 548, 567, 567, 567, 591, 591, 600, 611, 611, 620, 639], "ζ = 3/4*": [30, 30, 50, 164, 199, 199, 233, 233, 268, 359, 359, 431, 432, 432, 437, 451, 451, 480, 491, 491, 494, 495, 495, 542, 542, 550, 561, 567, 567, 589, 589, 594, 606, 606, 629, 638], "ζ = 3/2": [37, 37, 70, 170, 203, 203, 233, 233, 266, 360, 360, 431, 440, 440, 444, 450, 450, 484, 486, 497, 497, 498, 498, 539, 539, 555, 557, 565, 565, 588, 588, 588, 598, 598, 632, 638]}}, "density_of_states": {"bin_width_cm-1": 40, "percent_of_modes": [0, 3, 3, 5, 7, 3, 3, 3, 4, 2, 4, 9, 12, 14, 14, 10, 4]}, "mean_frequency_cm-1": 433, "mean_frequency_by_element_cm-1": {"Mn": 328, "Pt": 198, "O": 501}, "debye_temperature_of_the_mean_frequency_K": 830, "widest_gap_cm-1": 0, "zero_point_energy_meV_per_atom": 80.5, "vibrational_free_energy_meV_per_atom": {"50 K": 80, "100 K": 79, "200 K": 74, "298 K": 62, "600 K": -6, "1000 K": -151}, "vibrational_entropy_J_per_K_mol_atoms": {"50 K": 0.8, "100 K": 2.8, "200 K": 8.4, "298 K": 14.3, "600 K": 28.5, "1000 K": 40.4}, "isochoric_heat_capacity_J_per_K_mol_atoms": {"50 K": 1.6, "100 K": 4.7, "200 K": 12.1, "298 K": 17.2, "600 K": 22.6, "1000 K": 24.0}, "isochoric_specific_heat_at_298_K_J_per_g_K": 0.423, "mean_on_site_force_constant_N_per_m": {"Mn": 431, "Pt": 720, "O": 251}, "rms_displacement_along_one_axis_at_298_K_Å": {"Mn": 0.068, "Pt": 0.062, "O": 0.076}, "rms_displacement_along_one_axis_at_0_K_Å": {"Mn": 0.036, "Pt": 0.026, "O": 0.05}, "rms_displacement_by_axis_at_298_K_Å": {"Mn": {"c": 0.088, "perpendicular to c": 0.055}, "Pt": {"c": 0.08, "perpendicular to c": 0.05}, "O": {"c": 0.088, "perpendicular to c": 0.07}}}, "structure": {"cell": {"a": 5.857, "c": 13.121}, "sites": [["Mn", "9d", 0.5, 0, 0.5], ["Pt", "3b", 0, 0, 0.5], ["O", "6c", 0, 0, 0.2385], ["O", "18h", 0.1597, 0.8403, 0.0939]], "relaxed_in": "r²SCAN+U+rVV10 (U = 1.7 eV on Mn)", "starting_structure": "a calculated one from the Alexandria database"}, "ground_state": {"method": "r²SCAN+U+rVV10", "program": "dft", "energy_above_hull_meV_per_atom": 98, "magnetic_order": "ferromagnetic", "kind_of_order_is_decided_in_this_method": false}, "notes_on_the_results": {"notes": ["For the interpolation, each force constant, apart from the dipoles' part, which is summed by Ewald's method, is shared among its pair's periodic images, with weights that fall as the seventh power of their distance, and the shares are then adjusted to meet Born and Huang's conditions of rotational invariance and zero stress. That leaves the modes at the superlattice's own wavevectors as they were calculated.", "Calculated apart, the lowest mode is 22 cm⁻¹ at q = (0, 0, 3/5), where the interpolation gives 25.", "The zone's boundary is listed only where a wave doubles the cell. The softest mode there has 41% of its kinetic energy on Pt, 34% on Mn and 25% on O, and moves the atoms mostly perpendicular to c.", "The spectrum has no gap wider than 6 cm⁻¹.", "The displacements are rough, since they rest on long waves that slide layers, chains or molecules past one another.", "The forces are those of its calculated ferromagnetic order at 0 K.", "The dispersion's lines are in the reciprocal axes of the conventional cell, and run from Γ up to the wave that doubles the primitive cell. A point with * is interpolated, which is least sure for the lowest branches, and can make a real mode imaginary, or an imaginary one real. At ζ = 0 the longitudinal modes have their shift for that direction.", "The remaining notes are on the crystal's structure and ground state.", "The magnetic order is undecided, since the lowest states are too close to rank with confidence.", "The gap depends on the order: in r²SCAN+U+rVV10 and on the same k-points, another state, with opposed spins and no net moment, has a gap that is 0.33 eV wider."]}, "run_times": {"this_property": ["r²SCAN+U+rVV10 single point (12 atoms, 6×6×6 k-mesh, spin-polarised): 19 s on 4 vCPUs (AMD EPYC).", "r²SCAN+U+rVV10 single point, 46 runs (spin-polarised): from 17 s (12 atoms, 6×6×6 k-mesh) to 2.6 min (60 atoms, 49 k-points) on 16 vCPUs (AMD EPYC), summing to 35 min.", "PBEsol+U single point (12 atoms, 4×4×4 k-mesh, spin-polarised): 8 s on 4 vCPUs (AMD EPYC).", "PBEsol+U relaxation, 2 runs (12 atoms, spin-polarised): 11 s (5×5×5 k-mesh, 2 steps) and 24 s (175 k-points, 10 steps) on 4 vCPUs (AMD EPYC).", "PBEsol+U relaxation (12 atoms, 320 k-points, spin-polarised, 2 steps): 6 s on 16 vCPUs (AMD EPYC).", "PBEsol+U single point with band energies, 3 runs (12 atoms, 320 k-points, spin-polarised): from 17 s (bands at 26 k-points) to 20 s (bands at 28 k-points) on 4 vCPUs (AMD EPYC), summing to 56 s.", "PBEsol+U DFPT permittivity and Born charges with their ground state (12 atoms, 196 k-points, further k-points of its own for the field's response, spin-polarised): 30 s on 16 vCPUs (AMD EPYC).", "phonopy, phonon spectrum and thermal properties from given force constants (12 atoms): 3 s on 4 vCPUs (AMD EPYC).", "phonopy, phonon spectrum and thermal properties from given force constants (12 atoms): 40 s on 1 vCPU (Intel Xeon).", "phonopy, phonon density of states from given force constants (12 atoms): 14 s on 1 vCPU (Intel Xeon).", "phonopy, phonon dispersion from given force constants (12 atoms): 1 s on 1 vCPU (Intel Xeon).", "Together these used 9.7 vCPU-hours."]}}